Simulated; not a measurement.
{"formula": "RbKNaCl3", "space_group": "P2_1/m", "property": "band gap", "method": {"name": "HSE06, without phonons or spin–orbit coupling, but for the values that name the coupling", "program": "dft"}, "values": {"band_gap_eV": 6.02, "gap_type": "direct", "valence_top_at": "Γ", "conduction_bottom_at": "Γ", "least_direct_gap_eV": 6.02, "band_gap_with_spin_orbit_eV": 6.01}, "structure": {"cell": {"a": 7.548, "b": 4.301, "c": 11.065, "beta": 102.27}, "sites": [["Rb", "2e", 0.1511, 0.25, 0.183], ["K", "2e", 0.7373, 0.25, 0.4486], ["Na", "2e", 0.3726, 0.25, 0.8601], ["Cl", "2e", 0.0603, 0.25, 0.6755], ["Cl", "2e", 0.5464, 0.25, 0.6697], ["Cl", "2e", 0.7231, 0.25, 0.0182]], "relaxed_in": "r²SCAN+rVV10", "starting_structure": "a calculated one from the Alexandria database"}, "ground_state": {"method": "r²SCAN+rVV10", "program": "dft", "energy_above_hull_meV_per_atom": 30, "band_gap_eV": 5.22, "magnetic_order": "none"}, "notes_on_the_results": {"notes": ["The gap with spin–orbit coupling is HSE06's, less the 0.01 eV that the coupling takes from the gap in r²SCAN on this structure."], "on_the_method": {"known_error": "In our tests on 19 halides to which it gave over 6 eV, HSE06 was 2 eV narrower than the measured gap on average."}}, "run_times": {"this_property": ["HSE06 single point with band energies (12 atoms, 18 k-points, bands at 6 k-points): 17 s on 16 vCPUs (Intel Xeon).", "r²SCAN single point, 2 runs (12 atoms): 13 s (30 k-points) and 25 s (120 k-points) on 4 vCPUs (Intel Xeon).", "r²SCAN single point with band energies (12 atoms, 30 k-points, bands at 84 k-points): 11 s on 16 vCPUs (Intel Xeon).", "r²SCAN single point with band energies (12 atoms, 30 k-points, bands at 11 k-points): 14 s on 4 vCPUs (Intel Xeon).", "r²SCAN+SOC single point with band energies (12 atoms, 30 k-points, with a search for the band edges over many further k-points): 19 s on 16 vCPUs (Intel Xeon).", "Together these used 16 vCPU-minutes.", "Of these, the runs added for a study of the band edges with spin–orbit coupling (methods run: r²SCAN, r²SCAN+SOC) used 11 vCPU-minutes.", "A calculation may also rest on runs that weren't added for it."]}}